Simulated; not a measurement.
{"formula": "Mn3Ir", "space_group": "Pm-3m", "property": "dilute substitutional solute", "of": {"solute": "V"}, "method": {"name": "r²SCAN supercell, relaxed in a fixed cell and corrected for its strain", "program": "dft", "known_error": "In pure non-magnetic metals, plain r²SCAN missed 22 measured heats of solution by 0.13 eV on average and up to 0.5, 32 changes of volume by 0.6 Å³ and up to 3.8, with transition metals' the worst, and 18 bindings with a vacancy by 0.07 eV and up to 0.2, and all three heats at saturation were 0.3 to 0.7 eV too high; no compound was checked; no magnet was checked in this functional."}, "notes": ["Those differ slightly, which adds to the error of any difference between the runs, and can by itself fail a check.", "One atom of V took the place of one of Mn or Ir in a ferrimagnetic supercell of 64 atoms that repeats every 10.7 Å, and the atoms were relaxed in the fixed cell. Each of three unlike sites was calculated.", "No site between the atoms was calculated. Each relaxation kept its starting symmetry, so a lower form with less would have been missed. Zero-point motion and the entropy of vibrations are left out.", "The values leave out spin–orbit coupling.", "The remaining notes are on the crystal's structure and ground state.", "r²SCAN can give a metal moments that are too large, or that the real one lacks, and can choose the wrong order.", "r²SCAN's large moments on Mn made several metals' volumes over 5% too large in our tests."], "caution": "The crystal's structure or ground state is in some doubt; see the notes after the results.", "values": {"replaces": "Mn", "heat_of_solution_from_its_element_eV": -0.22, "chemical_potential_of_the_replaced_atom_for_that_heat_from_its_element_eV": -0.23, "heat_of_solution_at_saturation_eV": 0.28, "change_of_volume_Å3_per_solute_atom": 0.7, "solute_moment_μB": -2.2}, "structure": {"cell": {"a": 3.817}, "sites": [["Mn", "3c", 0, 0.5, 0.5], ["Ir", "1a", 0, 0, 0]], "relaxed_in": "r²SCAN", "starting_structure": "a calculated one from the Alexandria database"}, "ground_state": {"method": "r²SCAN", "program": "dft", "energy_above_hull_meV_per_atom": 0, "magnetic_order": "ferrimagnetic"}, "notes_on_the_results": {"notes": ["Its heat of solution on Mn is −0.22 eV, counted from bcc V (space group Im-3m), so dissolving it gives off heat. That is for the growth of the host that favours the solute most, with a chemical potential, counted from the element at 0 K, of −0.23 eV for Mn, in equilibrium with solid Mn₂Ir from Alexandria. It would be 0.09 eV on Mn and 0.10 eV on Ir, in the growth that favours each. At saturation the heat on Mn is 0.28 eV, with chemical potentials, counted from the elements at 0 K, of −0.50 eV for V and −0.23 eV for Mn, in equilibrium with solid V₃Ir from the Materials Project. The higher that is, the less dissolves.", "Relaxing moves the nearest atoms: 8 Mn by 0.03 Å inwards on average; 4 Ir by 0.06 Å outwards on average. By the cell's stress and the host's bulk modulus, each atom of V would swell the crystal by 0.7 Å³, or 5% of a mean atom's volume. The V has a moment of 2.16 μB, against the host's. It changes the crystal's net moment by +1.10 μB.", "The remaining notes are on the crystal's structure and ground state.", "A non-collinear magnetic order, of which none was calculated, is likely to be lower.", "In its magnetic order, a distortion strains the crystal by up to 2.2%, which is averaged out in the structure that is given."]}, "run_times": {"this_property": ["Choice of a supercell: 3 s on 16 vCPUs (AMD EPYC).", "r²SCAN single point, 3 runs (4 atoms, 3,072 k-points, spin-polarised): 15 to 20 s each on 4 vCPUs (AMD EPYC), summing to 51 s.", "r²SCAN single point, 7 runs (64 atoms, spin-polarised): from 29 s (16 k-points) to 4.1 min (192 k-points) on 16 vCPUs (AMD EPYC), summing to 12 min.", "r²SCAN relaxation in a fixed cell, 6 runs (64 atoms, 16 k-points, spin-polarised): from 47 s (4 steps) to 1.8 min (7 steps) on 16 vCPUs, summing to 7.6 min.", "r²SCAN single point (64 atoms, 16 k-points, spin-polarised): 3.6 min on 16 vCPUs (AMD EPYC).", "r²SCAN single point (64 atoms, 16 k-points, spin-polarised): 7.8 min on 32 vCPUs (AMD EPYC).", "r²SCAN single point, with its SCF unconverged (64 atoms, 16 k-points, spin-polarised): 7.9 min on 16 vCPUs (AMD EPYC).", "Together these used 13 vCPU-hours.", "Its runs, timed or not, include those on the perfect crystal, but not any shared ones behind its elements' energies and its competing phases."]}}